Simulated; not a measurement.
{"formula": "SrNpF6", "space_group": "Fm-3m", "property": "relaxed structure and formation energy", "method": {"name": "r²SCAN", "program": "dft", "known_error": "On compounds of Pa to Cm in our tests, with or without rVV10, it missed over 50 measured formation enthalpies by 0.07 to 0.08 eV per atom and 147 volumes by 2.2% on average."}, "notes": ["A learned potential took the relaxation's first steps, and DFT finished it. No distortion of lower symmetry was looked for, except any that an order of spins or orbitals brings, so the crystal may be unstable against one.", "The values with spin–orbit coupling rest on a further run, with no atom moved and the spins started along c. All the others leave it out. With Pa to Cm we haven't tested the coupling's effect on the formation energy against measurement, and it can differ much between functionals and between programs.", "The hull is built from a list of measured and predicted phases of these elements, in the same method. Most of those were relaxed by a learned potential and then loosely by DFT, which in a few left the potential's cell as it was.", "In our tests the cohesive energies of Th to Cm missed by up to 1 eV per atom.", "The formation energy is relative to fcc Sr (ferromagnetic in r²SCAN, unlike the real metal; the moments lower that metal by about 8 meV per Sr atom), α-Np and F₂ molecules.", "A partly filled 5f shell has several states in r²SCAN, and a calculation can end in one that is up to 0.1 eV per atom above the lowest, with another gap and another ranking of the magnetic orders.", "The moments on neptunium are the spins alone, without the orbital moment, which opposes the spin and is usually as large or larger. The real moments on neptunium, and their order, may be quite different, or they may vanish.", "Neptunium has no stable isotope, so this crystal is radioactive.", "With spin–orbit coupling a gap in r²SCAN is usually too narrow, so it needn't be nearer the real one than the gap without.", "r²SCAN can choose the wrong magnetic order, or give one to a crystal that really has none."], "caution": "Some of these results are doubtful; see the notes after them.", "values": {"formation_energy_eV_per_atom": -4.043, "energy_above_hull_meV_per_atom": 89, "cohesive_energy_eV_per_atom": 5.47, "band_gap_eV": 2.08, "gap_is_direct": true, "least_direct_gap_eV": 2.08, "density_g_per_cm3": 3.78, "volume_Å3_per_atom": 24.11, "magnetic_order": "ferromagnetic", "kind_of_order_is_decided_in_this_method": false, "net_moment_μB_per_formula_unit": 3.0, "formation_energy_with_spin_orbit_eV_per_atom": -4.043, "band_gap_with_spin_orbit_eV": 1.97, "dimensions_of_bonding": 3, "is_polar": false, "nearest_neighbours_Å": {"Np–F": 2.17, "Sr–F": 2.41}, "neighbours": {"Sr": "6 F at 2.41 Å [SrF₆ octahedron]", "Np": "6 F at 2.17 Å [NpF₆ octahedron]", "F": "1 Np at 2.17 Å and 1 Sr at 2.41 Å"}, "lowest_mixture_of_other_formulas": [{"formula": "Sr5Np3F22", "space_group": "P2_12_12", "share_of_atoms": 0.75, "formation_energy_eV_per_atom": -4.155, "structure_is_by_analogy": true}, {"formula": "NpF4", "space_group": "C2/c", "share_of_atoms": 0.25, "formation_energy_eV_per_atom": -4.0, "structure_is_from": "OQMD"}], "energy_above_that_mixture_meV_per_atom": 74}, "structure": {"cell": {"a": 9.172}, "sites": [["Sr", "4a", 0, 0, 0], ["Np", "4b", 0.5, 0.5, 0.5], ["F", "24e", 0.2633, 0, 0]], "relaxed_in": "r²SCAN", "before_relaxation": {"source": "a calculated one from the Open Quantum Materials Database", "left_out_as_compressed": true, "compared_with": "the relaxed cell, which is over 3% larger"}}, "notes_on_the_results": {"notes": ["Through its 6 F, Sr shares corners with 6 Np. Through its 6 F, Np shares corners with 6 Sr.", "The crystal lies 89 meV per atom above another structure of this formula, one from our own calculations in space group P2_1/m. That structure has a formation energy of −4.132 eV per atom and 13.7 Å³ per atom, and is listed with 16 atoms in its primitive cell. On its own mesh of k-points, that structure's gap is 1.5 eV in r²SCAN (a full calculation may find another magnetic order, and a gap that differs by about 1 eV).", "The relaxed crystal is itself among the listed phases, one from OQMD.", "The magnetic order is undecided, since the lowest states are too close to rank with confidence.", "The band gap is direct, at L. Both edges of the gap belong to the majority spin. The conduction bands are as low at Γ, to within 0.01 eV. r²SCAN puts the filled 5f levels of neptunium too high and the empty ones too low, so the real gap may be much wider than r²SCAN's, as it was by 1.5 to 2 eV in our tests of three dioxides."]}, "run_times": {"relaxation_and_ground_state": ["The learned potential PET-OMat, first guess at the structure, which DFT may not use (8 atoms): 12 s on 4 vCPUs (AMD EPYC).", "r²SCAN single point, 8 runs: from 8 s (8 atoms, 4×4×4 k-mesh, light settings) to 88 s (32 atoms, 16 k-points, spin-polarised, light settings) on 4 vCPUs (Intel Xeon), summing to 4.5 min.", "r²SCAN single point, 2 runs (spin-polarised): 16 s (16 atoms, 108 k-points) and 22 s (32 atoms, 64 k-points) on 16 vCPUs.", "r²SCAN relaxation, 2 runs (spin-polarised): 19 s (16 atoms, 108 k-points, 2 steps) and 31 s (8 atoms, 6×6×6 k-mesh, 6 steps) on 16 vCPUs.", "r²SCAN single point with band energies, 3 runs (8 atoms, spin-polarised): from 12 s (3×3×3 k-mesh, bands at 10 k-points) to 29 s (256 k-points, bands at 17 k-points) on 4 vCPUs (Intel Xeon), summing to 68 s.", "r²SCAN+SOC single point with band energies (8 atoms, 3×3×3 k-mesh, bands at 10 k-points): 60 s on 4 vCPUs (Intel Xeon).", "r²SCAN+SOC single point with band energies (8 atoms, 3×3×3 k-mesh, with a search for the band edges over many further k-points): 24 s on 16 vCPUs (AMD EPYC).", "Together these used 57 vCPU-minutes."]}}